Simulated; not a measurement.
{"formula": "Ba3Te2O9", "space_group": "P6_3/mmc", "property": "point defect", "of": {"defect": "K on Ba's site", "site": ["Ba", "4f", "1/3", "2/3", 0.5608]}, "method": {"name": "r²SCAN supercell at one k-point, searched from several starting structures in PBEsol, corrected for its size, and set against HSE06's band edges", "program": "VASP 6.6.1, with our DFT code for the band edges and the permittivity, and pydefect 0.10.1 for the correction", "known_error": "Twenty-four acceptors' levels were 0.26 eV from measured ones on average, and mostly too deep, and localised holes were up to 0.8 eV too deep; formation energies were 0.5 eV off for Schottky and Frenkel pairs, nearly all in halides, and a like calculation of neutral oxygen vacancies was 0.8 eV off."}, "notes": ["Charges from +1 to −1 were calculated, in a supercell of 84 atoms whose images lie 10.2 Å apart. There, at one mean-value k-point, away from Γ, VASP relaxed nine defect structures with PBEsol, and then, with r²SCAN, the best at each charge that the defect held. A relaxation stops, often at its first step in the second functional, once it is predicted to gain under 4 meV more in the first or 8 meV in the second, and that gain is counted. One that runs out of steps may have up to 50 meV left. The size correction (after Kumagai and Oba) uses a static permittivity of 15.2 to 17.3 by axis. Of two sites it is on the one that is lowest at a charge of −1, by 0.62 eV in PBEsol. Its other charges were started only there, and on another site its levels may differ.", "The remaining notes are on the crystal's structure and ground state.", "The gap in r²SCAN is typically 20 to 30% too narrow, by our tests."], "caution": "Some of these results are doubtful; see the notes after them.", "structure": {"cell": {"a": 5.88, "c": 14.359}, "sites": [["Ba", "2c", "1/3", "2/3", 0.25], ["Ba", "4f", "1/3", "2/3", 0.5608], ["Te", "4e", 0, 0, 0.1495], ["O", "6h", 0.8572, 0.7144, 0.25], ["O", "12k", 0.1634, 0.3268, 0.0911]], "relaxed_in": "r²SCAN", "starting_structure": "a measured one from the Crystallography Open Database"}, "values": {"host_band_gap_eV": 4.49, "stable_charges": [0, -1], "further_charges_may_be_stable": true, "transition_levels": [{"charges": "0/-1", "above_valence_band_eV": 0.86, "below_conduction_band_eV": 3.63, "kind": "hole localised at the defect"}], "formation_energy_with_fermi_level_at_valence_band_top_eV": {"0": 1.79, "-1": 2.65}, "formation_energy_with_fermi_level_in_mid_gap_eV": 0.4, "growth_for_these_energies": {"favours_the_defect": "most", "chemical_potentials_from_elements_at_0_K_eV": {"K": -2.63, "Ba": -5.72}, "in_equilibrium_with": ["O₂ gas at 1000 K and 1 bar", "solid BaTeO₄ from the Materials Project", "solid K₂Ba₂Te₂O₉ from OQMD"]}, "unpaired_electrons": {"0": 1, "-1": 0}, "capture_of_a_carrier": {"charge_before": 0, "captures": "electron", "zero_phonon_line_eV": 3.64, "relaxation_energy_eV": 1.23, "mean_phonon_energy_meV": 53, "huang_rhys_factor": 23.0, "classical_barrier_to_nonradiative_capture_eV": 1.18, "emission_peak_if_radiative_eV": 2.41, "emission_width_at_300_K_eV": 0.68}}, "ground_state": {"method": "r²SCAN", "program": "our DFT code", "energy_above_hull_meV_per_atom": 0, "magnetic_order": "none"}, "notes_on_the_results": {"notes": ["Aligned by the mean electrostatic potential, HSE06's valence-band top lies 0.84 eV below r²SCAN's, and its conduction-band bottom 0.31 eV above r²SCAN's, whose gap is 3.34 eV with the supercell's settings. These values leave out spin–orbit coupling, which hardly changes the ground state's gap. Unless it is said below, a deep level stays put while those edges move, so its depth changes by that edge's shift.", "At the level (0/−1) the hole is localised on a single O (one with 3 Ba, 1 K and 1 Te neighbours). Its energy is taken from the orbital that it empties, in the distorted cell with that orbital filled, since r²SCAN would spread it out, and moves with the valence-band top from r²SCAN to HSE06. It isn't known whether the defect can turn positive, since no starting structure put a second hole into the first one's distortion.", "At a charge of −1, it has 12 O at 2.91 to 3.29 Å, where Ba had 12 O at 2.78 to 3.34 Å. At a charge of 0 the defect has the localised hole. 78% of its orbital is on one O. The O's bond to Te, of 1.86 Å, lengthens by 0.10 Å, its 3 bonds to Ba, of 2.85 to 2.88 Å, lengthen by between 0.10 and 0.28 Å, and its bond to K, of 2.91 Å, lengthens by 0.12 Å.", "At a charge of 0 the defect can capture an electron from the conduction-band bottom, which frees 3.64 eV. The atoms then move, by 4.2 amu^½ Å in mass-weighted distance, and give 1.23 eV to phonons, so the emission peaks at 2.41 eV. Of that relaxation, 0.35 eV is the correction for the cell's size, mostly for the ions' polarisation beyond it. The motion and its forces are only those within the cell. By the forces that set off that motion, the phonons' mean energy is 53 meV, and so the Huang–Rhys factor is 23. That makes the band 0.60 eV wide at half its height in the cold, and 0.68 eV at 300 K. The two states' parabolas cross 1.2 eV up, which is the classical barrier to capture without light. Any error in HSE06's gap passes into these energies. Stiff modes rule the phonons' mean energy, so the Huang–Rhys factor is a lower bound. The electron is taken from its band's edge, though by this method it first traps itself in this crystal, by 0.85 eV, which would lower the zero-phonon line by as much. In our tests in GaN, this method's emission peaks were 0.15 to 0.9 eV too low.", "These further numbers aren't settled. A state at a charge of +1 isn't counted, since this method can't put a further, loosely held hole on the same footing as the trapped first one. If it is counted, then by r²SCAN's own states, at +1, 0 and −1, without the trapped one, (+1/−1) lies 0.11 eV above the valence-band top.", "By this method a hole also traps itself in the perfect crystal, by 0.62 eV, so no more than the rest of its depth binds it to the defect.", "O₂ is taken as no richer than at 1000 K and 1 bar, and all else is at 0 K. With the Fermi level less than 1.85 eV below the conduction-band bottom its energy is below zero, so it would form until it had pushed the Fermi level back.", "Only the nearest neighbours are listed, so longer bonds may be left out. HSE06 often makes so wide a gap too narrow, by a few tenths of an eV or, in the widest, by over 2 eV, so levels may lie further from one edge or both than is given, and one just inside the true gap may be missed. The edges' error also passes into the formation energies of charged states, and of those with a shallow or localised carrier."]}, "run_times": {"this_property": ["Our DFT code, HSE06 single point with band energies (28 atoms, 32 k-points, bands at 1 k-point): 1.8 min on 16 vCPUs (AMD EPYC).", "Our DFT code, r²SCAN single point with band energies (28 atoms, 50 k-points, bands at 4 k-points): 19 s on 4 vCPUs (AMD EPYC).", "Our DFT code, r²SCAN DFPT Γ-point phonons, permittivity and Born charges with their ground state (28 atoms, 32 k-points, further k-points of its own for the field's response): 91 s on 16 vCPUs (AMD EPYC).", "pydefect, finite-size charge corrections, 16 runs: 2 to 4 s each on 4 vCPUs, summing to 39 s.", "Its runs, timed or not, include those on the perfect crystal, and any on an element, but not those behind its hull of competing phases."]}}